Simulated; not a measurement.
{"material": "amorphous SiO₂/largely crystalline HfO₂ with an oxide layer of 50% Ce and 50% Dy", "family": "dipole layers between amorphous silica and largely crystalline hafnia", "design": {"dopant": "Ce", "codopant": "Dy", "share": 50}, "added_cations_1e14_per_cm2": {"Ce": 3.63, "Dy": 3.63}, "method": "Learned potentials made this structure. NEP89 quenched the two films, and PET-MAD relaxed them, and then, with every mass set to 25 u, melted the middle of the stack at 5000 K, held it at 3200 K for 4.5 ps, cooled it to 1400 K in 9 ps and then to 100 K, and relaxed it. r²SCAN in our DFT code at 500 eV (PAW, Γ point, dipole correction) then relaxed it for up to 12 steps, towards 0.12 eV/Å. Atoms tagged 0 stayed where the potentials put them, and those tagged 2 moved as one body. The undoped stacks' and crystalline oxides' values were calculated beforehand in our DFT code, with the same PAW files. A threshold shift is the vacuum step of a blank, which is the same stack with a layer of HfO₂, less this stack's. The learned potential is poor for open 4f shells, so it melted Y in place of Dy, and only the DFT relaxation tells the two apart. There Dy is trivalent, with its 4f electrons held in the core, so their levels are left out of the gap.", "check_against_measurements": "This method missed its check: for six elements, differences between mean shifts were 0.32 V off, where 0.25 was allowed and predicting no change gives 0.44. That supports a large change's direction, and not its size. The other quantities are unchecked. No measured shift was compared for Ce. Measured with Dy alone, in other stacks: about −0.25 V from a 1 nm cap, of which an unknown share reached the interface (Van Elshocht et al., Journal of Vacuum Science and Technology B 27, 209, 2009).", "limits": "There is no silicon channel, gate metal or fixed charge, and the layer was put at the interface by hand. The potentials have no explicit long-range electrostatics. PET-MAD's energies favour large dipoles more than r²SCAN's do, so it probably exaggerates differences between layers. The slab's free faces can set its gap. The melt's height is fixed by an assumed volume for each oxide, which the added thickness mostly repeats.", "note": "This is one small glass. Its step scatters from glass to glass by 0.6 to 1.2 V, depending on the layer, so only the mean of many is a prediction. A state's shares are as our DFT code divides it among the atoms, and another division would give other shares.", "caution": "Some of these results are doubtful; see the notes after them.", "zero_of_the_shifts": "The blank only adds HfO₂ to HfO₂, which should shift nothing, yet its vacuum step lies 0.26 ± 0.05 V from that of the stack with no layer, for an unknown cause. So the zero of these shifts is unsure by about that much, and those from the blank were mostly more negative than the measured ones.", "threshold_shift_of_all_cells_V": {"mean": -0.493, "standard_error": 0.064, "cells": 121, "mean_from_the_stack_with_no_layer": -0.224}, "left_out_of_the_mean_because": "the gap was under 0.2 eV", "r2SCAN": {"vacuum_step_hafnia_less_silica_eV": 0.324, "slab_gap_eV": 0.05, "highest_filled_state_shares": {"O": 0.95, "Si": 0.0, "Hf": 0.05, "Ce": 0.0, "Dy": 0.0}, "lowest_empty_state_shares": {"O": 0.03, "Si": 0.0, "Hf": 0.0, "Ce": 0.97, "Dy": 0.0}, "threshold_shift_V": -1.786, "largest_force_left_eV_per_angstrom": 0.065, "dopants": {"Ce": {"effective_coordination_number": 4.44, "oxygen_bond_angstrom": 2.175, "share_of_its_oxygens_on_Si": 0.39, "share_of_its_oxygens_on_Hf": 0.72}, "Dy": {"effective_coordination_number": 5.29, "oxygen_bond_angstrom": 2.258, "share_of_its_oxygens_on_Si": 0.4, "share_of_its_oxygens_on_Hf": 0.6}}, "Si_O_Si_bridges": 40, "oxygens_on_one_Si": 16, "O_O_bonds": 0}, "structure_from_the_learned_potentials": {"cell_angstrom": [10.5, 10.5, 29.0], "elements": "O Si O O O O O O O O O O O Si Si Si O O Si Si O O O O Si Si O Si Si O Si O Si O O O O Si O Si Si O O O Si O O O O O Si O O O O O O O Si O Si O Si O O Si Si Si Si O O O Hf O O Hf Hf O O O O O O O O O O O O Hf O O O Hf O Hf O O O O O O Hf O Hf O O Hf Hf Hf O O Hf O O O Hf Hf O O O O Hf O Hf Hf O Hf O Hf O Hf O O Hf Hf O O O Hf O O O Hf O O O O O O Ce Dy Ce Dy O Ce O Dy O O O O O Dy Ce O", "tags": "0110011100010000110011011111000110010011100000101001011000011110001100111112112222211121222111121121222111221121222211221121212211222112221112121111111111111111111111", "positions_angstrom": [[9.02, 7.674, 5.893], [9.872, 7.96, 11.1], [3.162, 7.199, 10.556], [6.569, 7.898, 8.503], [5.704, 0.952, 7.545], [4.362, 5.948, 12.341], [7.608, 5.495, 19.076], [2.447, 1.603, 9.718], [7.184, 9.766, 5.955], [5.627, 4.313, 5.327], [6.888, 3.154, 7.212], [0.919, 3.004, 11.42], [9.786, 10.264, 5.853], [10.114, 6.482, 6.231], [3.222, 9.884, 6.173], [6.782, 3.162, 5.584], [1.047, 5.131, 14.016], [6.727, 5.685, 13.657], [4.653, 4.762, 6.593], [9.652, 3.538, 5.868], [5.634, 6.221, 10.2], [0.71, 7.347, 10.357], [3.261, 10.345, 7.725], [5.63, 2.715, 9.643], [5.375, 4.952, 13.199], [2.04, 7.844, 9.558], [2.003, 9.454, 9.616], [8.78, 2.109, 16.636], [9.175, 4.836, 8.49], [6.327, 1.685, 5.093], [5.993, 0.391, 6.021], [7.599, 10.06, 10.147], [1.758, 8.751, 15.155], [0.166, 2.249, 5.726], [3.303, 5.57, 6.168], [8.598, 3.434, 17.619], [5.41, 5.811, 7.559], [2.508, 6.942, 6.585], [5.266, 1.181, 11.829], [5.041, 2.624, 11.184], [7.806, 8.745, 9.216], [2.224, 7.022, 8.178], [3.272, 8.268, 6.093], [9.987, 6.098, 7.823], [8.67, 9.215, 6.384], [1.891, 0.118, 5.552], [8.566, 7.651, 10.183], [4.352, 3.371, 7.429], [9.264, 1.628, 10.671], [10.084, 5.055, 5.421], [0.534, 0.724, 6.255], [9.716, 4.235, 9.896], [1.067, 7.062, 5.874], [2.422, 0.874, 12.274], [5.818, 3.612, 12.31], [8.748, 9.251, 8.005], [8.274, 3.358, 5.012], [9.363, 3.619, 7.451], [5.638, 2.512, 8.018], [3.511, 3.172, 11.329], [8.707, 0.178, 11.219], [5.061, 8.51, 11.74], [9.808, 3.116, 11.102], [4.597, 10.316, 5.453], [0.81, 0.624, 7.885], [6.348, 6.304, 8.759], [2.26, 2.097, 11.284], [4.687, 7.091, 11.183], [2.168, 0.381, 8.775], [7.698, 5.417, 8.754], [8.113, 0.316, 12.685], [4.54, 4.727, 14.558], [5.081, 6.258, 15.847], [3.811, 8.899, 20.362], [5.316, 3.883, 17.947], [2.004, 0.768, 23.556], [0.563, 7.684, 18.245], [6.754, 6.431, 16.875], [3.753, 7.167, 23.987], [3.753, 9.974, 23.928], [7.252, 9.976, 23.936], [7.254, 1.917, 23.986], [3.753, 4.724, 23.933], [5.371, 8.664, 18.175], [7.134, 3.244, 20.4], [10.489, 5.739, 17.765], [8.993, 4.771, 21.98], [7.399, 0.61, 19.855], [9.002, 7.492, 22.172], [9.002, 0.77, 23.558], [5.502, 10.019, 21.974], [10.4, 9.632, 17.637], [1.88, 1.082, 18.298], [5.493, 10.319, 19.69], [9.361, 4.462, 15.501], [2.003, 6.018, 23.56], [3.665, 6.445, 17.124], [8.668, 0.921, 17.745], [8.992, 10.019, 21.974], [3.816, 0.906, 19.962], [7.251, 4.726, 23.941], [5.502, 4.77, 21.979], [5.504, 0.769, 23.559], [3.733, 3.758, 20.22], [5.747, 4.508, 19.695], [10.371, 0.763, 19.985], [3.753, 1.915, 23.986], [0.254, 3.355, 22.46], [1.373, 0.738, 16.443], [1.893, 4.579, 19.804], [2.001, 4.766, 21.977], [8.817, 7.863, 18.148], [3.755, 8.604, 22.457], [2.004, 2.24, 22.168], [5.503, 7.492, 22.174], [2.001, 10.015, 21.973], [3.665, 7.499, 18.82], [6.89, 7.335, 18.816], [0.251, 9.974, 23.925], [0.254, 7.167, 23.986], [1.958, 6.538, 19.42], [5.206, 6.453, 19.637], [0.254, 8.604, 22.456], [7.784, 2.048, 15.408], [7.253, 3.36, 22.463], [9.067, 9.837, 19.443], [7.255, 7.168, 23.988], [3.754, 3.355, 22.46], [7.276, 8.675, 20.246], [5.183, 9.803, 16.172], [0.255, 1.915, 23.985], [9.002, 6.021, 23.563], [5.506, 2.242, 22.174], [4.91, 8.043, 15.142], [8.639, 5.48, 17.162], [5.504, 6.02, 23.564], [9.003, 2.243, 22.172], [0.252, 4.725, 23.931], [10.38, 2.108, 16.173], [2.049, 10.321, 19.843], [5.145, 0.623, 17.731], [2.003, 7.489, 22.17], [0.272, 3.547, 20.321], [7.253, 8.609, 22.46], [9.024, 3.677, 12.393], [7.157, 9.542, 16.033], [2.506, 2.249, 15.972], [2.124, 3.943, 17.989], [5.22, 0.411, 14.5], [9.966, 7.098, 12.469], [8.948, 5.463, 13.755], [3.76, 2.38, 18.045], [9.07, 9.003, 15.924], [6.785, 1.638, 13.609], [1.128, 7.67, 16.178], [8.942, 2.418, 19.669], [8.886, 6.936, 15.44], [4.008, 10.049, 12.914], [0.212, 8.678, 20.151], [2.271, 8.917, 18.361], [2.9, 9.8, 15.746], [9.937, 9.57, 11.242], [0.54, 9.868, 14.965], [1.117, 4.05, 16.103], [1.822, 6.284, 12.649], [2.278, 8.181, 13.706]]}, "structure_after_r2SCAN": {"cell_angstrom": [10.5, 10.5, 29.0], "elements": "O Si O O O O O O O O O O O Si Si Si O O Si Si O O O O Si Si O Si Si O Si O Si O O O O Si O Si Si O O O Si O O O O O Si O O O O O O O Si O Si O Si O O Si Si Si Si O O O Hf O O Hf Hf O O O O O O O O O O O O Hf O O O Hf O Hf O O O O O O Hf O Hf O O Hf Hf Hf O O Hf O O O Hf Hf O O O O Hf O Hf Hf O Hf O Hf O Hf O O Hf Hf O O O Hf O O O Hf O O O O O O Ce Dy Ce Dy O Ce O Dy O O O O O Dy Ce O", "tags": "0110011100010000110011011111000110010011100000101001011000011110001100111112112222211121222111121121222111221121222211221121212211222112221112121111111111111111111111", "positions_angstrom": [[9.02, 7.674, 5.893], [9.898, 8.036, 11.035], [3.18, 7.284, 10.524], [6.569, 7.898, 8.503], [5.704, 0.952, 7.545], [4.297, 6.05, 12.28], [7.648, 5.723, 18.843], [2.448, 1.594, 9.721], [7.184, 9.766, 5.955], [5.627, 4.313, 5.327], [6.888, 3.154, 7.212], [0.855, 2.856, 11.444], [9.786, 10.264, 5.853], [10.114, 6.482, 6.231], [3.222, 9.884, 6.173], [6.782, 3.162, 5.584], [1.058, 5.24, 13.792], [6.624, 5.808, 13.606], [4.653, 4.762, 6.593], [9.652, 3.538, 5.868], [5.624, 6.216, 10.188], [0.723, 7.369, 10.318], [3.261, 10.345, 7.725], [5.621, 2.78, 9.624], [5.281, 5.039, 13.157], [2.049, 7.876, 9.527], [1.974, 9.468, 9.598], [8.904, 2.35, 16.504], [9.175, 4.836, 8.49], [6.327, 1.685, 5.093], [5.993, 0.391, 6.021], [7.552, 10.06, 10.122], [1.842, 8.999, 14.978], [0.166, 2.249, 5.726], [3.303, 5.57, 6.168], [8.706, 3.703, 17.431], [5.41, 5.811, 7.559], [2.508, 6.942, 6.585], [5.378, 1.264, 11.775], [5.018, 2.682, 11.158], [7.792, 8.75, 9.209], [2.224, 7.022, 8.178], [3.272, 8.268, 6.093], [9.987, 6.098, 7.823], [8.67, 9.215, 6.384], [1.891, 0.118, 5.552], [8.578, 7.662, 10.172], [4.352, 3.371, 7.429], [9.165, 1.654, 10.541], [10.084, 5.055, 5.421], [0.534, 0.724, 6.255], [9.74, 4.252, 9.901], [1.067, 7.062, 5.874], [2.553, 0.836, 12.279], [5.755, 3.736, 12.258], [8.748, 9.251, 8.005], [8.274, 3.358, 5.012], [9.363, 3.619, 7.451], [5.638, 2.512, 8.018], [3.472, 3.174, 11.314], [8.684, 0.208, 11.144], [5.165, 8.561, 11.643], [9.772, 3.081, 11.073], [4.597, 10.316, 5.453], [0.81, 0.624, 7.885], [6.348, 6.304, 8.759], [2.264, 2.045, 11.306], [4.712, 7.162, 11.131], [2.168, 0.381, 8.775], [7.698, 5.417, 8.754], [8.172, 0.329, 12.641], [4.415, 4.942, 14.501], [5.183, 6.632, 15.514], [3.859, 9.131, 20.126], [5.425, 4.072, 17.764], [2.065, 0.976, 23.332], [0.599, 7.858, 18.067], [6.786, 6.68, 16.616], [3.814, 7.374, 23.764], [3.814, 10.182, 23.705], [7.313, 10.183, 23.713], [7.316, 2.125, 23.763], [3.815, 4.932, 23.71], [5.422, 8.937, 17.981], [7.187, 3.472, 20.184], [10.624, 5.895, 17.472], [9.055, 4.979, 21.756], [7.45, 0.836, 19.692], [9.064, 7.7, 21.949], [9.064, 0.978, 23.335], [5.563, 10.227, 21.751], [10.33, 9.78, 17.426], [1.946, 1.291, 18.048], [5.554, 10.554, 19.527], [9.41, 4.64, 15.298], [2.065, 6.226, 23.337], [3.76, 6.887, 16.772], [8.827, 1.236, 17.678], [9.054, 10.227, 21.751], [3.863, 1.147, 19.755], [7.313, 4.934, 23.718], [5.564, 4.978, 21.756], [5.566, 0.977, 23.336], [3.81, 3.978, 19.998], [5.81, 4.754, 19.488], [10.508, 0.944, 19.832], [3.814, 2.122, 23.763], [0.316, 3.563, 22.237], [1.526, 1.016, 16.189], [1.986, 4.806, 19.609], [2.062, 4.974, 21.754], [8.911, 7.841, 17.813], [3.817, 8.812, 22.234], [2.066, 2.448, 21.945], [5.565, 7.699, 21.951], [2.062, 10.223, 21.75], [3.716, 7.766, 18.569], [6.944, 7.575, 18.556], [0.312, 10.182, 23.702], [0.316, 7.374, 23.763], [2.052, 6.748, 19.176], [5.252, 6.694, 19.354], [0.315, 8.811, 22.233], [7.911, 2.191, 15.285], [7.315, 3.568, 22.24], [9.142, 10.116, 19.294], [7.316, 7.376, 23.765], [3.816, 3.563, 22.236], [7.386, 8.874, 19.993], [5.379, 10.094, 16.068], [0.316, 2.123, 23.762], [9.063, 6.229, 23.34], [5.567, 2.45, 21.951], [5.09, 8.433, 14.764], [8.712, 5.745, 16.99], [5.566, 6.228, 23.341], [9.065, 2.451, 21.949], [0.314, 4.933, 23.708], [10.486, 2.344, 16.008], [2.097, 10.561, 19.632], [5.26, 0.906, 17.568], [2.065, 7.697, 21.947], [0.356, 3.773, 20.087], [7.314, 8.817, 22.237], [8.908, 3.601, 12.339], [7.33, 9.755, 16.125], [2.619, 2.518, 15.738], [2.234, 4.176, 17.793], [5.448, 0.703, 14.42], [10.038, 7.251, 12.439], [8.902, 5.564, 13.599], [3.849, 2.621, 17.891], [9.201, 9.163, 15.674], [6.985, 1.88, 13.439], [1.129, 7.9, 15.923], [9.014, 2.702, 19.481], [8.905, 7.069, 15.134], [4.256, 10.107, 12.96], [0.222, 8.826, 19.918], [2.26, 9.148, 18.135], [3.023, 10.012, 15.527], [9.954, 9.643, 11.105], [0.645, 10.117, 14.743], [1.184, 4.28, 15.956], [1.849, 6.515, 12.601], [2.386, 8.363, 13.547]]}, "notes_on_the_results": {"known_limit": "Where our DFT code holds a lanthanide's 4f shell in the core, it uses pslibrary's PAW files with an added f projector. That projector was set by agreement with VASP, so a repeat in VASP isn't wholly independent. "}, "run_times": ["melt and quench of 2 cells with the learned potential PET-MAD, 64 runs (166 atoms): 2,069 to 6,482 s each on 4 vCPUs (AMD EPYC, Intel Xeon).", "r²SCAN relaxation in our DFT code, 128 runs (166 atoms): 449 to 12,205 s each on 16 vCPUs (AMD EPYC, Intel Xeon).", "HSE06 single point in our DFT code, 3 runs (166 atoms): 586 to 864 s each on 16 vCPUs (AMD EPYC, Intel Xeon)."]}